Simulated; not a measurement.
{"formula": "Ni(HSeO3)2·4H2O", "space_group": "C2/c", "property": "dielectric response", "method": {"name": "r²SCAN+U+rVV10 (U = 2.4 eV on Ni) finite displacements for the vibrations and the Born charges, by forces and Berry phases, and HSE06 perturbation theory for the electronic permittivity, at 0 K, in its magnetic order", "program": "dft", "known_error": "In our tests of this method on magnetic insulators in which HSE06 gave a value, most of them with a U, the electronic permittivity was typically 5% from the measured one (12 crystals, whose mean errors reached 10%), and the static one typically 7% (15, many measured at room temperature, whose mean errors reached 21%), but no tested crystal was molecular or hydrogen-bonded or was made of layers or chains."}, "notes": ["Perturbation theory here doesn't take r²SCAN with spin, so the electronic permittivity is HSE06's, on the same structure.", "Harmonic stretches of bonds to H lie several per cent above the real ones.", "Any group that turns in the real crystal, and would add to the static permittivity, is held here in one orientation.", "The indices and the reflectance, at normal incidence, hold well below the gap and above the vibrations, and the polarisability is by Clausius and Mossotti's relation. A single permittivity is a mean over directions, and the single index and the reflectance follow from the mean electronic permittivity. The principal indices are listed lowest first, and the birefringence is their spread.", "Tensors have x along a and y in the plane of a and b, and a Born tensor is that of the atom at its site's listed position, with a row for each direction of the field. An element's sites are numbered in the structure's order.", "The listed frequencies are harmonic, at Γ and transverse, with each degenerate set given once. Stability away from Γ wasn't calculated.", "The remaining notes are on the crystal's structure and ground state.", "In our tests on oxides of divalent Mn or Ni, the gap in r²SCAN with a U was mostly too narrow, by up to 1.8 eV.", "r²SCAN+U+rVV10 can choose the wrong magnetic order, or give one to a crystal that really has none."], "values": {"static_permittivity": 5.6, "electronic_permittivity": 2.53, "ionic_permittivity": 3.06, "refractive_index": 1.59, "principal_refractive_indices": [1.547, 1.587, 1.641], "birefringence": 0.094, "reflectance_below_the_gap": 0.052, "electronic_polarisability_Å3_per_formula_unit": 18.8, "static_permittivity_tensor": [[7.08, 0, -0.88], [0, 4.31, 0], [-0.88, 0, 5.4]], "electronic_permittivity_tensor": [[2.53, 0, -0.04], [0, 2.39, 0], [-0.04, 0, 2.68]], "born_charges_e": [{"site": "Ni", "mean": 2.14, "tensor": [[2.17, 0, -0.47], [0, 1.76, 0], [-0.2, 0, 2.48]]}, {"site": "H1", "mean": 0.64, "tensor": [[0.47, 0.21, 0.23], [0.23, 0.62, 0.43], [0.24, 0.36, 0.83]]}, {"site": "H2", "mean": 0.67, "tensor": [[0.47, 0.25, 0.26], [0.27, 0.69, 0.56], [0.25, 0.4, 0.86]]}, {"site": "H3", "mean": 0.59, "tensor": [[0.29, 0.06, -0.14], [0.1, 0.43, -0.17], [-0.37, -0.25, 1.05]]}, {"site": "H4", "mean": 0.82, "tensor": [[0.54, 0.6, 0.1], [0.61, 1.52, 0.34], [0.26, 0.68, 0.39]]}, {"site": "H5", "mean": 0.65, "tensor": [[1.41, 0.22, 0.08], [0.2, 0.32, 0.02], [-0.12, 0, 0.22]]}, {"site": "Se", "mean": 2.41, "tensor": [[2.49, 0.69, -0.31], [0.67, 1.78, 0.27], [-0.29, 0.25, 2.98]]}, {"site": "O1", "mean": -1.18, "tensor": [[-0.96, 0, -0.19], [0, -1.3, 0], [-0.24, 0, -1.29]]}, {"site": "O2", "mean": -1.24, "tensor": [[-1.1, 0, -0.11], [0, -1.33, 0], [-0.14, 0, -1.28]]}, {"site": "O3", "mean": -1.53, "tensor": [[-1.66, 0.65, 0.41], [0.1, -1.7, -0.43], [0.22, -0.63, -1.24]]}, {"site": "O4", "mean": -1.44, "tensor": [[-1.56, 0.4, 0.36], [0.15, -0.79, -0.13], [0.66, -0.65, -1.97]]}, {"site": "O5", "mean": -1.28, "tensor": [[-1.26, -0.1, -0.16], [-0.14, -1.2, -0.02], [0.11, 0.06, -1.37]]}, {"site": "O6", "mean": -1.39, "tensor": [[-1.24, -0.42, -0.45], [-0.8, -1.24, -0.5], [-0.66, -0.27, -1.7]]}], "infrared_active_frequencies_cm-1": [57, 68, 69, 102, 119, 123, 127, 129, 142, 161, 169, 192, 197, 199, 226, 236, 254, 258, 262, 263, 298, 316, 355, 374, 407, 440, 458, 471, 485, 485, 541, 598, 608, 625, 632, 662, 716, 729, 751, 792, 794, 806, 828, 837, 840, 849, 880, 882, 927, 939, 1216, 1234, 1625, 1654, 1667, 1735, 2864, 2923, 3190, 3208, 3283, 3286, 3385, 3387, 3473, 3497], "permittivity_that_each_adds": [0.24, 0.02, 0.24, 0.51, 0.1, 0.06, 0.01, 0.06, 0.02, 0.04, 0.0, 0.04, 0.14, 0.09, 0.04, 0.01, 0.05, 0.29, 0.06, 0.01, 0.0, 0.17, 0.06, 0.0, 0.0, 0.01, 0.01, 0.01, 0.09, 0.02, 0.02, 0.02, 0.0, 0.0, 0.05, 0.01, 0.02, 0.04, 0.09, 0.01, 0.03, 0.07, 0.01, 0.03, 0.04, 0.01, 0.01, 0.0, 0.0, 0.0, 0.02, 0.0, 0.01, 0.0, 0.0, 0.0, 0.05, 0.01, 0.04, 0.0, 0.01, 0.0, 0.0, 0.03, 0.0, 0.0], "other_optical_frequencies_cm-1": [56, 57, 60, 68, 79, 83, 89, 108, 109, 123, 132, 145, 163, 174, 183, 191, 192, 222, 230, 237, 259, 265, 283, 298, 353, 358, 365, 413, 445, 447, 467, 488, 488, 539, 599, 602, 638, 641, 654, 701, 747, 761, 766, 793, 827, 831, 833, 852, 866, 889, 916, 927, 930, 1225, 1231, 1627, 1654, 1668, 1731, 2864, 2931, 3187, 3190, 3278, 3288, 3370, 3391, 3473, 3517], "highest_polar_longitudinal_frequency_cm-1": 3501}, "structure": {"cell": {"a": 14.438, "b": 7.378, "c": 10.878, "beta": 126.67}, "sites": [["Ni", "4e", 0, 0.0315, 0.25], ["H", "8f", 0.0598, 0.3802, 0.3343], ["H", "8f", 0.0619, 0.3178, 0.8333], ["H", "8f", 0.175, 0.4315, 0.0659], ["H", "8f", 0.1812, 0.2293, 0.23], ["H", "8f", 0.2315, 0.4871, 0.9845], ["Se", "8f", 0.1346, 0.1327, 0.6087], ["O", "4e", 0, 0.3033, 0.25], ["O", "4e", 0, 0.7587, 0.25], ["O", "8f", 0.1102, 0.0421, 0.1855], ["O", "8f", 0.1408, 0.0302, 0.4762], ["O", "8f", 0.1565, 0.4689, 0.9671], ["O", "8f", 0.2138, 0.3548, 0.2433]], "relaxed_in": "r²SCAN+U+rVV10 (U = 2.4 eV on Ni)", "starting_structure": "a calculated one from the Materials Project"}, "ground_state": {"method": "r²SCAN+U+rVV10", "program": "dft", "energy_above_hull_meV_per_atom": 2, "magnetic_order": "antiferromagnetic"}, "notes_on_the_results": {"notes": ["Of the 3.06 that the ions add to the mean permittivity, 0.51 comes from the vibration at 102 cm⁻¹ (kinetic energy 84% O) and 0.29 from that at 258 cm⁻¹ (71% O and 21% Ni). The lowest vibration that adds 0.1 or more is at 57 cm⁻¹ (80% O and 15% Se), and adds 0.24. The polar vibrations' mean frequency, weighted by what each adds and taken over inverse squares, is 120 cm⁻¹.", "The lowest optical vibration's kinetic energy is 57% O, 22% Se and 18% Ni, and the highest one's 94% H.", "The structure's symmetry forbids piezoelectricity.", "For comparison, the crystal was relaxed again and calculated wholly in PBEsol, with a U of 6.2 eV on Ni, without dispersion forces. Its volume there is 0.7% larger. Its gap on the k-mesh is then 4.46 eV. That gives a mean electronic permittivity of 2.77 and a static one of 6.46, with the lowest vibration at 50 cm⁻¹. That relaxation, and any run in PBEsol with phonons or Berry phases, count in this record's times, but not in its values."]}, "run_times": {"this_property": ["r²SCAN+U+rVV10 finite-difference Γ-point phonons with their ground state (46 atoms, 24 k-points, spin-polarised): 40 min on 16 vCPUs (AMD EPYC).", "r²SCAN+U+rVV10 single point with Berry-phase polarisation, 70 runs (46 atoms, 3×3×3 k-mesh, spin-polarised): 15 to 64 s each on 16 vCPUs, summing to 37 min.", "HSE06 single point (46 atoms, 9 k-points, spin-polarised): 81 s on 16 vCPUs (AMD EPYC).", "HSE06 DFPT permittivity and Born charges with their ground state (46 atoms, 9 k-points, further k-points of its own for the field's response, spin-polarised): 4.4 min on 32 vCPUs (AMD EPYC).", "PBEsol+U single point (46 atoms, 24 k-points, spin-polarised): 20 s on 16 vCPUs (Intel Xeon).", "PBEsol+U relaxation, 2 runs (46 atoms, spin-polarised): 38 s (96 k-points, 2 steps) and 61 s (24 k-points, 12 steps) on 16 vCPUs.", "PBEsol+U single point with band energies, 2 runs (46 atoms, 96 k-points, spin-polarised): 44 s (bands at 15 k-points) and 60 s (bands at 66 k-points) on 16 vCPUs (AMD EPYC).", "PBEsol+U DFPT Γ-point phonons, permittivity and Born charges with their ground state (46 atoms, 24 k-points, further k-points of its own for the field's response, spin-polarised): 3.4 min on 16 vCPUs (AMD EPYC).", "Together these used 25 vCPU-hours."]}}